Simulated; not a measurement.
{"formula": "SrRhAgGe", "space_group": "P4/nmm", "property": "electric field gradients and quadrupole couplings", "method": {"name": "r²SCAN", "program": "dft", "known_error": "In our tests on 74 crystals, 83 quadrupole couplings of various elements lay typically 10% from the measured ones, and within 25% four times in five, though small ones can be far off."}, "notes": ["The gradients are for atoms at rest. Vzz is the tensor's principal value of largest size. A coupling is the size of eQVzz/h, for the isotope's tabulated quadrupole moment Q (Stone, IAEA, INDC(NDS)-0833, 2021)."], "caution": "Some of these results are doubtful; see the notes after them.", "structure": {"origin_choice": 2, "cell": {"a": 4.09, "c": 10.932}, "sites": [["Sr", "2c", 0.25, 0.25, 0.2552], ["Rh", "2a", 0.75, 0.25, 0], ["Ag", "2b", 0.75, 0.25, 0.5], ["Ge", "2c", 0.25, 0.25, 0.8791]], "relaxed_in": "r²SCAN", "starting_structure": "a calculated one from the Alexandria database"}, "values": {"sites": {"Sr": {"Vzz_1e21_V_per_m2": -5.3, "asymmetry": 0.0, "isotope": "87Sr", "quadrupole_coupling_size_MHz": 39.1, "highest_NQR_line_MHz": 6.51}, "Rh": {"Vzz_1e21_V_per_m2": 3.72, "asymmetry": 0.0}, "Ag": {"Vzz_1e21_V_per_m2": 13.0, "asymmetry": 0.0}, "Ge": {"Vzz_1e21_V_per_m2": -0.52, "asymmetry": 0.0, "Vzz_axis": "along c", "isotope": "73Ge", "quadrupole_coupling_size_MHz": 2.45, "highest_NQR_line_MHz": 0.408}}}, "ground_state": {"method": "r²SCAN", "program": "dft", "energy_above_hull_meV_per_atom": 94, "magnetic_order": "none"}, "notes_on_the_results": {"notes": ["By Löwdin's projections, Ge's p orbital along the axis of Vzz holds 1.01 electrons, and the two across it 0.96 each on average. These counts move charge from anions to cations, so they compare only between sites with like neighbours, and to about 0.03 electron. In our tests an imbalance of under 0.2 electron followed the gradient poorly.", "At Sr, Rh and Ag, a coarser mesh of k-points may change the gradient by up to a quarter, or by 0.04 × 10²¹ V/m² where it is small."]}, "run_times": {"this_property": ["r²SCAN single point with electric field gradients (8 atoms, 2,250 k-points): 17 s on 16 vCPUs (Intel Xeon).", "r²SCAN single point with electric field gradients (8 atoms, 968 k-points): 18 s on 4 vCPUs (AMD EPYC).", "r²SCAN single point (8 atoms, 486 k-points): 37 s on 4 vCPUs (Intel Xeon).", "Together these used 8.2 vCPU-minutes."]}}